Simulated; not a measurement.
{"formula": "Hf2ON2", "space_group": "P1", "property": "self-trapping of a carrier as a small polaron", "of": {"carrier": "electron"}, "method": {"name": "r²SCAN supercell at one k-point, searched from several distortions in PBEsol, with the carrier's self-interaction avoided by taking its energy from an orbital of the distorted, neutral cell and its forces from a run with a twentieth of it, and corrected for the cell's size", "program": "VASP 6.6.1, with our DFT code for the permittivities, and pydefect 0.10.1 for the correction", "known_error": "In 34 cases in oxides and halides, of which only three were free holes, it agreed with measurement on whether a carrier traps itself."}, "notes": ["Only a few of the crystal's bonds and sites were distorted, so a trap elsewhere isn't ruled out.", "The values leave out spin–orbit coupling.", "The remaining notes are on the crystal's structure and ground state.", "The gap in r²SCAN is typically 20 to 30% too narrow, by our tests."], "caution": "The crystal's structure or ground state is in some doubt; see the notes after the results.", "values": {"trapping_energy_eV": 0.0}, "structure": {"cell": {"a": 8.684, "b": 8.703, "c": 8.708, "alpha": 109.33, "beta": 109.51, "gamma": 109.39}, "sites": [["Hf", "1a", 0, 0, 0], ["Hf", "1a", 0.0101, 0.5, 0.5016], ["Hf", "1a", 0.036, 0.2511, 0.7815], ["Hf", "1a", 0.2265, 0.4716, 0.2614], ["Hf", "1a", 0.2621, 0.2144, 0.4668], ["Hf", "1a", 0.2725, 0.7152, 0.9689], ["Hf", "1a", 0.3003, 0.0375, 0.7523], ["Hf", "1a", 0.4831, 0.7432, 0.7117], ["Hf", "1a", 0.5101, 0.001, 0.4894], ["Hf", "1a", 0.5303, 0.5073, 0.0077], ["Hf", "1a", 0.5488, 0.2533, 0.2856], ["Hf", "1a", 0.7275, 0.9585, 0.2493], ["Hf", "1a", 0.7551, 0.7825, 0.5299], ["Hf", "1a", 0.7696, 0.2968, 0.0369], ["Hf", "1a", 0.7929, 0.5306, 0.7409], ["Hf", "1a", 0.9803, 0.7546, 0.2206], ["O", "1a", 0.0552, 0.9895, 0.766], ["O", "1a", 0.0639, 0.7807, 0.0134], ["O", "1a", 0.2375, 0.7772, 0.7392], ["O", "1a", 0.2675, 0.2704, 0.7287], ["O", "1a", 0.2849, 0.238, 0.2262], ["O", "1a", 0.2885, 0.5127, 0.0482], ["O", "1a", 0.5558, 0.0291, 0.7769], ["O", "1a", 0.7884, 0.2304, 0.2672], ["N", "1a", 0.0089, 0.4627, 0.7349], ["N", "1a", 0.024, 0.5448, 0.2754], ["N", "1a", 0.2409, 0.9575, 0.475], ["N", "1a", 0.2532, 0.4657, 0.5156], ["N", "1a", 0.4645, 0.9669, 0.2257], ["N", "1a", 0.4765, 0.727, 0.45], ["N", "1a", 0.5003, 0.2602, 0.0321], ["N", "1a", 0.5177, 0.7343, 0.9622], ["N", "1a", 0.5436, 0.2743, 0.5446], ["N", "1a", 0.7433, 0.4907, 0.9544], ["N", "1a", 0.7447, 0.7663, 0.7746], ["N", "1a", 0.7518, 0.7271, 0.2706], ["N", "1a", 0.7752, 0.5336, 0.4843], ["N", "1a", 0.7886, 0.047, 0.5361], ["N", "1a", 0.9653, 0.2254, 0.984], ["N", "1a", 0.9786, 0.0157, 0.2351]], "relaxed_in": "r²SCAN", "starting_structure": "a calculated one from the Materials Project"}, "ground_state": {"method": "r²SCAN", "program": "our DFT code", "energy_above_hull_meV_per_atom": 6, "magnetic_order": "none"}, "notes_on_the_results": {"notes": ["The supercell has 80 atoms, and its images lie 10.0 Å apart. In that cell, at one mean-value k-point, away from Γ, VASP relaxed four starting distortions with PBEsol, in which none bound the electron, and then the likeliest of them with r²SCAN. In r²SCAN, at that k-point, the undistorted cell's lowest empty orbital is 90% on Hf and 7% on N, counting only what lies within spheres about the atoms, which would miss much of it if it is s-like.", "No self-trapped electron was found. Held on and around one Hf (one with 3 N and 3 O neighbours), it costs 0.16 eV more than a free electron at the conduction-band bottom, and is on the verge of spreading out. So the trapping energy is given as 0. A large polaron, wider than the cell, isn't ruled out.", "A starting distortion around a single atom was calculated for Hf, and for no other element. A lower state may have been missed, since the starting structures covered three of the 16 sites of Hf.", "The remaining notes are on the crystal's structure and ground state.", "The crystal lies 6 meV per atom above another structure of this formula, one from the Materials Project in space group P1 too but with its atoms arranged differently."]}, "run_times": {"this_property": ["Our DFT code, r²SCAN single point (40 atoms, 3×3×3 k-mesh): 17 s on 16 vCPUs (AMD EPYC).", "Our DFT code, r²SCAN DFPT Γ-point phonons, permittivity and Born charges with their ground state (40 atoms, 3×3×3 k-mesh, further k-points of its own for the field's response): 9.5 min on 16 vCPUs (AMD EPYC).", "pydefect, finite-size charge corrections: 7 s on 4 vCPUs (AMD EPYC)."]}}